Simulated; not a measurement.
{"formula": "YAg2GaS4", "space_group": "P1", "property": "electric field gradients and quadrupole couplings", "method": {"name": "r²SCAN", "program": "dft", "known_error": "In our tests on 74 crystals, 83 quadrupole couplings of various elements lay typically 10% from the measured ones, and within 25% four times in five, though small ones can be far off."}, "notes": ["The gradients are for atoms at rest. Vzz is the tensor's principal value of largest size. A coupling is the size of eQVzz/h, for the isotope's tabulated quadrupole moment Q (Stone, IAEA, INDC(NDS)-0833, 2021). A site's number counts its element's sites in the structure's order.", "The remaining notes are on the crystal's structure and ground state.", "r²SCAN puts Cu's and Ag's filled d levels too high, so such a compound's gap is typically 0.6 to 1.1 eV too narrow, and can close."], "caution": "Some of these results are doubtful; see the notes after them.", "structure": {"cell": {"a": 7.535, "b": 7.786, "c": 7.801, "alpha": 103.25, "beta": 109.99, "gamma": 112.96}, "sites": [["Ag", "1a", 0, 0, 0], ["Ag", "1a", 0.2212, 0.9388, 0.4368], ["Ag", "1a", 0.4782, 0.1818, 0.1636], ["Ag", "1a", 0.7244, 0.4127, 0.9578], ["Y", "1a", 0.3793, 0.5927, 0.9736], ["Y", "1a", 0.8565, 0.0787, 0.4417], ["Ga", "1a", 0.4332, 0.5495, 0.5205], ["Ga", "1a", 0.9695, 0.5799, 0.5732], ["S", "1a", 0.2873, 0.372, 0.1832], ["S", "1a", 0.3479, 0.3088, 0.6533], ["S", "1a", 0.3521, 0.7784, 0.6914], ["S", "1a", 0.4241, 0.8868, 0.2559], ["S", "1a", 0.812, 0.7776, 0.6268], ["S", "1a", 0.8255, 0.7899, 0.1558], ["S", "1a", 0.8793, 0.3556, 0.2738], ["S", "1a", 0.929, 0.3911, 0.7578]], "relaxed_in": "r²SCAN", "starting_structure": "a calculated one from the Alexandria database"}, "values": {"sites": {"Ag1": {"Vzz_1e21_V_per_m2": 14.7, "asymmetry": 0.24}, "Ag2": {"Vzz_1e21_V_per_m2": 4.87, "asymmetry": 0.52}, "Ag3": {"Vzz_1e21_V_per_m2": 19.2, "asymmetry": 0.17}, "Ag4": {"Vzz_1e21_V_per_m2": 5.38, "asymmetry": 0.88}, "Y1": {"Vzz_1e21_V_per_m2": 5.57, "asymmetry": 0.38}, "Y2": {"Vzz_1e21_V_per_m2": -6.51, "asymmetry": 0.95}, "Ga1": {"Vzz_1e21_V_per_m2": 5.29, "asymmetry": 0.83, "Vzz_axis": "at 73° to its shortest bond (to S)", "isotope": "69Ga", "quadrupole_coupling_size_MHz": 21.9, "highest_NQR_line_MHz": 12.1}, "Ga2": {"Vzz_1e21_V_per_m2": -4.05, "asymmetry": 0.63, "Vzz_axis": "at 20° to its shortest bond (to S)", "isotope": "69Ga", "quadrupole_coupling_size_MHz": 16.8, "highest_NQR_line_MHz": 8.92}, "S1": {"Vzz_1e21_V_per_m2": 10.9, "asymmetry": 0.41, "isotope": "33S", "quadrupole_coupling_size_MHz": 18.3, "highest_NQR_line_MHz": 9.41}, "S2": {"Vzz_1e21_V_per_m2": 7.91, "asymmetry": 0.66, "isotope": "33S", "quadrupole_coupling_size_MHz": 13.3, "highest_NQR_line_MHz": 7.11}, "S3": {"Vzz_1e21_V_per_m2": 8.86, "asymmetry": 0.34, "isotope": "33S", "quadrupole_coupling_size_MHz": 14.9, "highest_NQR_line_MHz": 7.58}, "S4": {"Vzz_1e21_V_per_m2": -4.04, "asymmetry": 0.71, "isotope": "33S", "quadrupole_coupling_size_MHz": 6.78, "highest_NQR_line_MHz": 3.66}, "S5": {"Vzz_1e21_V_per_m2": -9.51, "asymmetry": 0.62, "isotope": "33S", "quadrupole_coupling_size_MHz": 16.0, "highest_NQR_line_MHz": 8.48}, "S6": {"Vzz_1e21_V_per_m2": -3.04, "asymmetry": 0.57, "isotope": "33S", "quadrupole_coupling_size_MHz": 5.1, "highest_NQR_line_MHz": 2.68}, "S7": {"Vzz_1e21_V_per_m2": 7.68, "asymmetry": 0.68, "isotope": "33S", "quadrupole_coupling_size_MHz": 12.9, "highest_NQR_line_MHz": 6.92}, "S8": {"Vzz_1e21_V_per_m2": 8.44, "asymmetry": 0.38, "isotope": "33S", "quadrupole_coupling_size_MHz": 14.2, "highest_NQR_line_MHz": 7.25}}}, "ground_state": {"method": "r²SCAN", "program": "dft", "energy_above_hull_meV_per_atom": 92, "magnetic_order": "none"}, "notes_on_the_results": {"notes": ["By Löwdin's projections, Ga1's p orbital along the axis of Vzz holds 0.50 electrons, and the two across it 0.57 each on average; Ga2's p orbital along the axis of Vzz holds 0.59 electrons, and the two across it 0.57 each on average. These counts move charge from anions to cations, so they compare only between sites with like neighbours, and to about 0.03 electron. In our tests an imbalance of under 0.2 electron followed the gradient poorly.", "Where the asymmetry is near 1, Vzz's sign and axis say little."]}, "run_times": {"this_property": ["r²SCAN single point with electric field gradients (16 atoms, 5×5×5 k-mesh): 24 s on 16 vCPUs (AMD EPYC).", "r²SCAN single point (16 atoms, 5×5×5 k-mesh): 33 s on 16 vCPUs (AMD EPYC).", "Together these used 15 vCPU-minutes."]}}